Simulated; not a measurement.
{"formula": "CdSnGeO5", "space_group": "C2/c", "property": "refractive index and optical absorption", "method": {"name": "r²SCAN by independent particles, moved to HSE06's gap, without excitons, local fields, phonons or spin–orbit coupling", "program": "dft", "known_error": "In our tests on 54 crystals with direct gaps over 1.2 eV, it missed the refractive index measured below the gap by 3% on average, while Abbe numbers were about a quarter too high, and absorption near the edge was often only half the measured."}, "notes": ["The onsets share the error of HSE06's gap. In our tests on 31 oxides and halides of Zn, Cd, Ga, In, Ge, Sn or Sb, HSE06's gap was nearly always narrower than the measured one, by 0.55 eV on average.", "The remaining notes are on the crystal's structure and ground state.", "The gap of an oxide of Zn, Cd, In or tetravalent Sn in r²SCAN is often half the real one."], "structure": {"cell": {"a": 6.799, "b": 8.938, "c": 7.343, "beta": 114}, "sites": [["Cd", "4e", 0, 0.3319, 0.25], ["Sn", "4a", 0, 0, 0], ["Ge", "4e", 0, 0.6781, 0.25], ["O", "4e", 0, 0.0883, 0.25], ["O", "8f", 0.1142, 0.2096, 0.6226], ["O", "8f", 0.1783, 0.4483, 0.9204]], "relaxed_in": "r²SCAN", "starting_structure": "a calculated one from the Alexandria database"}, "values": {"refractive_index_at_long_wavelengths": 1.88, "electronic_permittivity": 3.52, "refractive_index_at_589_nm": 1.91, "refractive_index_at_589_nm_by_polarisation": {"at 24° from a": 1.89, "at 48° from c": 1.91, "along b": 1.94}, "birefringence_at_long_wavelengths": 0.045, "birefringence_at_589_nm": 0.046, "abbe_number": 34, "onset_of_direct_absorption_at_1_per_μm_eV": 3.83, "onset_above_band_gap_eV": 0.36, "onset_of_direct_absorption_at_10_per_μm_eV": 4.93, "direct_absorption_at_589_nm_per_μm": 0, "efficiency_of_an_ideal_solar_cell_0.5_μm_thick_by_direct_absorption_percent": 0.3}, "ground_state": {"method": "r²SCAN", "program": "dft", "energy_above_hull_meV_per_atom": 4, "magnetic_order": "none"}, "notes_on_the_results": {"notes": ["Every transition is moved up by 1.11 eV, which makes the least direct gap 3.50 eV, as in HSE06. The band gap in HSE06 is 3.48 eV, and without phonons nothing is absorbed between the two.", "The transition across r²SCAN's least direct gap, at Γ, is forbidden or nearly so: its Kane energy 2|p|²/m is under 0.01 eV. The first transition at that point whose mean Kane energy is 1 eV or more lies 0.22 eV higher.", "Direct absorption that is under 1 per μm, but can still matter in a thick piece, begins at the least direct gap of 3.50 eV.", "Some polarisation reaches 1 per μm at 3.73 eV, and at 4.47 eV all of them do, a spread of 0.73 eV. The first polarisation lies at 41° from a and the last along b, 90° apart.", "Up to 10 eV, the mean ε₂, smoothed by 0.1 eV, has a peak of 3.6 at 9.2 eV."]}, "run_times": {"this_property": ["HSE06 single point with band energies (16 atoms, 48 k-points, bands at 4 k-points): 18 s on 16 vCPUs (AMD EPYC).", "r²SCAN single point with independent-particle optics (16 atoms, 100 k-points, 124 bands, k·p interpolation between the k-points): 83 s on 4 vCPUs (Intel Xeon).", "r²SCAN single point with independent-particle optics (16 atoms, 100 k-points, 1 k-point for the optics, 23 empty bands): 28 s on 4 vCPUs (Intel Xeon).", "Together these used 12 vCPU-minutes."]}}